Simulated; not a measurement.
{"formula": "TlPuTiCl6", "space_group": "C2/c", "property": "effective masses", "method": {"name": "r²SCAN+U+rVV10 without spin–orbit coupling or phonons, as the bare bands' conductivity masses, averaged over each edge's carriers at 300 K", "program": "The DFT code and BoltzTraP2 26.3.1"}, "notes": ["A carrier's mass is the harmonic mean over directions.", "The distance to the next band is the least at one k-point, among the states within 0.1 eV of the edge.", "A density-of-states mass is that of one band with both spins which would hold as many carriers.", "The moments are held in their order, which a real crystal may have lost at 300 K. Another order, even of nearly the same energy, can halve or double a heavy mass.", "Values are capped at 50 mₑ. A heavier mass is only rough, and the interpolation's noise can make it far too light.", "These masses can depend strongly on the U, and with the same U two codes differed by a quarter in one of our tests. Real carriers in such a crystal may hop as small polarons, which are left out.", "In reality an actinide's 5f bands are much changed by spin–orbit coupling and by correlation, which are left out, so the figures for any edge that is made of them are only a rough guide.", "The remaining notes are on the crystal's structure and ground state.", "A partly filled 5f shell has several states in r²SCAN, and a calculation can end in one that is up to 0.1 eV per atom above the lowest, with another gap and another ranking of the magnetic orders.", "r²SCAN puts the filled 5f levels of plutonium too high and the empty ones too low, so the real gap may be much wider than r²SCAN's, as it was by 1.5 to 2 eV in our tests of three dioxides.", "r²SCAN+U+rVV10 can choose the wrong magnetic order, or give one to a crystal that really has none.", "With a U, an order of the d orbitals can distort a crystal far more than it really does."], "caution": "Some of these results are doubtful; see the notes after them.", "values": {"electron_mass_mₑ": "over 50", "electron_masses_by_direction_mₑ": {"along b": "over 50", "at 4° from a": "over 50", "at 4° from the normal to the ab plane": "over 50"}, "electron_density_of_states_mass_mₑ": 14, "effective_density_of_conduction_states_at_300_K_per_cm3": 1.4e+21, "conduction_bottom_at": "Γ", "distance_to_the_next_conduction_band_of_its_spin_eV": 0.0, "distance_to_the_conduction_bottom_of_the_other_spin_eV": 1.68, "hole_mass_mₑ": 24, "hole_masses_by_direction_mₑ": {"at 10° from the normal to the bc plane": 16, "along b": 29, "at 10° from c": 36}, "hole_density_of_states_mass_mₑ": 12, "effective_density_of_valence_states_at_300_K_per_cm3": 1e+21, "valence_top_at": "Γ", "distance_to_the_next_valence_band_of_its_spin_eV": 0.0, "distance_to_the_valence_top_of_the_other_spin_eV": 2.08}, "structure": {"cell": {"a": 6.991, "b": 11.616, "c": 13.448, "beta": 90.73}, "sites": [["Tl", "4a", 0, 0, 0], ["Pu", "4e", 0, 0.3334, 0.25], ["Ti", "4e", 0, 0.6638, 0.25], ["Cl", "8f", 0.1282, 0.4904, 0.8666], ["Cl", "8f", 0.1728, 0.1859, 0.8572], ["Cl", "8f", 0.2091, 0.1786, 0.362]], "relaxed_in": "r²SCAN+U+rVV10 (U = 1.4 eV on Ti)", "starting_structure": "a calculated one from the Alexandria database"}, "ground_state": {"method": "r²SCAN+U+rVV10", "program": "dft", "energy_above_hull_meV_per_atom": 62, "magnetic_order": "ferromagnetic", "kind_of_order_is_decided_in_this_method": false}, "notes_on_the_results": {"notes": ["Electrons, whose edge lies at Γ: 61 mₑ along b, 110 at 4° from a and 240 at 4° from the normal to the ab plane, with a harmonic mean of 100. Their density-of-states mass, that of one band with both spins which would hold as many carriers as all their valleys do, is 14.4 mₑ. At the edge's own wavevector, the next band of its spin lies 0.01 eV higher. Among the states within 0.1 eV of the edge, that vertical distance falls to zero. The other spin's edge lies about 1.68 eV higher.", "The gap of these bands, 0.75 eV, is well under HSE06's, 1.66, so their edges may be other states than the real ones, or have other shapes.", "A check of the slopes at some points suggests that the interpolation makes the holes about 11% too heavy.", "The remaining notes are on the crystal's structure and ground state.", "The crystal's relaxation began in space group P-31c with 18 atoms in the primitive cell, and didn't keep that symmetry.", "The ground state's moments on plutonium are the spins alone, without the orbital moments that spin–orbit coupling brings. The real moments on plutonium, and their order, may be quite different, or they may vanish.", "The magnetic order is undecided, since the lowest states are too close to rank with confidence."], "on_the_method": {"known_error": "We have no test on magnets or on bands as narrow as its electrons' and holes', whose masses depend strongly on the functional and the U, and whose real carriers often hop as small polarons."}}, "run_times": {"this_property": ["r²SCAN+U+rVV10 single point with band energies, 5 runs (18 atoms, 96 k-points, spin-polarised): from 47 s (bands at 1 k-point) to 6.7 min (bands at 320 k-points) on 16 vCPUs, summing to 15 min.", "BoltzTraP2, band interpolation and Boltzmann transport (18 atoms, 12 bands, 93 irreducible k-points): 5 s on 4 vCPUs (AMD EPYC).", "Together these used 3.9 vCPU-hours."]}}